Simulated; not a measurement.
{"fragment": "SiH3SiH2", "formula": "Si2H5", "covered_by": "Si*, 12 in the cell, or 10.7 a nm²", "face": "Mo(110)", "about": "Part of a network of reactions for the thermal atomic layer deposition of Mo on itself. The slab was cut from the crystal at rev-vdW-DF2's lattice (a = 3.149 Å), and is 6.7 Å thick, with its lowest 50% of atoms held. In rev-vdW-DF2's tests of this slab with Cl, CO and an adatom, a finer k-mesh than the energies' moved an energy of adsorption by up to 0.03 eV (1.5%), a wider cell (where the site was the same) by 0.02 eV (0.8%), and more held layers by 0.02 eV (0.9%), where the percentages are of those energies' mean size. ", "method": "Plane-wave PAW DFT in our DFT code. rev-vdW-DF2 made the structures and vibrations, from starts that learned potentials proposed, and r²SCAN+rVV10, optB88-vdW and RPBE are single points on those structures. optB88-vdW is close kin to rev-vdW-DF2, so their agreement shows little. RPBE has no dispersion, so it binds large fragments too weakly, to the slab and to each other. A star marks what is adsorbed. Energies are electronic, with no zero-point energy unless they say so. PET-MAD ran with D3 dispersion. The slab is Mo64, with its lowest 32 atoms held, in a cell of 1.12 nm² by 25 Å, with a dipole correction. Its k-mesh is 2×2 shifted for structures and 3×3 for energies, which are extrapolated from a Gaussian smearing of 0.2 eV. Each energy had a search for lower electronic states. rev-vdW-DF2's also tested for a magnet, and the other methods have spin only where it found one. In a bond or a structure the slab's atoms are marked (s) and the layer's (l), and z is from the slab's highest atom under the layer alone. Atoms count as bonded within 1.22 times the sum of their covalent radii plus 0.1 Å, and hollows of different stacking aren't told apart. Wavenumbers are with the slab held still, so by the reduced mass the stretch of a bond to one of its atoms is too low, by up to about half where that atom is much the lighter. The layer is held still too, so the stretch of a heavy atom's bond to one of its light atoms can be several times too low. The layer serves as the surface. Its atoms stay near their places in the lowest arrangement found in which all touch the slab, and none of the slab's moves by over about 1.8 Å. Each energy is taken against that layer alone. Whatever the equation names is added to the whole layer. Whether such a layer would form, or last at a process's temperature, isn't tested here.", "the_layer_alone_in_rev-vdW-DF2": {"copies_by_their_bonds": {"Si to 4 Mo": 8, "Si to 3 Mo": 4}, "contacts_of_bonding_length_between_copies": {"Si–Si": 12}}, "known_errors": ["Against 9 binding energies of H, O and small molecules on Ru, Rh and Ir, derived from measurements, the mean absolute error was 0.33 eV (29% of the mean size) in rev-vdW-DF2, 0.49 (43%) in r²SCAN+rVV10, 0.33 (29%) in optB88-vdW and 0.29 (25%) in RPBE. In rev-vdW-DF2, all of them were too strong. RPBE's error is mostly that of NH₃ and two alkanes, which it binds too weakly or not at all. In rev-vdW-DF2, 7 differences between them of over 0.2 eV (0.61 on average) were 25% off, and 100% had the right sign. So rev-vdW-DF2 missed our pass mark (0.2 eV and 25%, with differences under 50% off and 85% right in sign). Trends between faces are barely tested. No measured case had a halogen, a precursor or a large ligand, or was on Mo or a compound.", "That check is of clean faces. Among spectators only two values were checked, water's binding among O on Ru and CO's barrier to burning among O on Rh (with 0.44 of a layer, against the measured 0.5), and the mean absolute error was 0.18 eV (20% of the mean size) in rev-vdW-DF2, 0.33 (37%) in r²SCAN+rVV10, 0.18 (21%) in optB88-vdW and 0.27 (30%) in RPBE. These are too few for a pass.", "A lower arrangement may exist. A fragment that is no step's reactant has seldom had such a start.", "Of 161 random states and tops on covered faces, a search twice as long from another seed found one lower by over 0.1 eV for 29 (18%), by 1.12 eV at most, and only a higher one for 25. It found one for 1 of the 2 that had none.", "In 14 random cases with no spin in the narrower cells, VASP's r²SCAN+rVV10 gave the saddles' heights over their two ends within 0.008 eV of this program's on average (1.0% of their mean size), and 0.04 eV at worst."], "search": "The learned potential PET-MAD relaxed 40 starts, and then 16 changes to the lowest. Another learned potential relaxed the lowest again, with more starts. DFT relaxed 5 of the proposed structures.", "reaction": "2 SiH4(g) → SiH3SiH2* + 1.5 H2(g)", "its_energy_eV": {"covered": {"rev-vdW-DF2": -0.93, "r²SCAN+rVV10": -1.03, "optB88-vdW": -0.92, "RPBE": -0.25, "range": "0.78 eV, 100% of their mean size (0.11 eV without RPBE)", "signs": "agree"}, "clean": {"rev-vdW-DF2": -2.25, "r²SCAN+rVV10": -2.47, "optB88-vdW": -2.1, "RPBE": -1.59}}, "rise_from_the_clean_face_eV": {"rev-vdW-DF2": 1.31, "r²SCAN+rVV10": 1.45, "optB88-vdW": 1.18, "RPBE": 1.35, "range": "0.27 eV, 20% of their mean size (0.27 eV without RPBE)", "signs": "agree"}, "in_rev-vdW-DF2": {"bonded": "Si to 1 Si", "bonded_on_the_clean_face": "Si to 3 Mo; H to 1 Mo (×2)", "bonds_to_the_slab_Å": {"Si1–Si(l)": [2.35]}, "own_bonds_Å": {"Si1–H2": 1.5, "Si1–H3": 1.5, "Si1–Si4": 2.35, "Si4–H5": 1.5, "Si4–H6": 1.49, "Si4–H7": 1.5}, "bader_charge_e": 0.16, "bader_charges_e": {"Si1": 1.37, "H2": -0.63, "H3": -0.63, "Si4": 1.99, "H5": -0.64, "H6": -0.65, "H7": -0.65}, "work_function_eV": {"the_layer_alone": 5.19, "with_it": 4.99}, "wavenumbers_cm-1": "46 60 90 98 148 271 348 417 477 489 621 645 826 879 895 905 2110 2112 2127 2144 2158", "structure_Å": "Si1 0.00 0.00 4.18; H2 -1.42 -0.15 4.62; H3 0.54 1.28 4.74; Si4 1.26 -1.88 4.83; H5 0.63 -2.51 6.04; H6 2.66 -1.48 5.16; H7 1.28 -2.88 3.72; Si(l) 0.03 0.14 1.83"}, "run_times": ["a search for a fragment's layers with the learned potential PET-MAD (89 atoms): 1,412 s on 16 vCPUs (AMD EPYC).", "anneals by molecular dynamics, and relaxations with a learned potential, and not DFT (76 atoms): 113 s on one shared H100.", "relaxations with a learned potential, and not DFT, 2 runs (76 to 83 atoms): 1 to 9 s each on one shared H100.", "rev-vdW-DF2 relaxation of a slab in our DFT code, 10 runs (76 to 83 atoms): 47 to 169 s each on 16 vCPUs (AMD EPYC).", "rev-vdW-DF2 single point on a slab in our DFT code, with a search for lower electronic states, 4 runs (76 to 83 atoms): 22 to 408 s each on 16 vCPUs (AMD EPYC).", "a search for a fragment's poses with the learned potential PET-MAD (83 atoms): 151 s on 16 vCPUs (AMD EPYC).", "r²SCAN+rVV10 single point on a slab in our DFT code, with a search for lower electronic states, 2 runs (76 to 83 atoms): 166 to 248 s each on 16 vCPUs (AMD EPYC).", "optB88-vdW single point on a slab in our DFT code, with a search for lower electronic states, 2 runs (76 to 83 atoms): 41 to 66 s each on 16 vCPUs (AMD EPYC).", "RPBE single point on a slab in our DFT code, with a search for lower electronic states, 2 runs (76 to 83 atoms): 72 to 73 s each on 16 vCPUs (AMD EPYC, Intel Xeon).", "rev-vdW-DF2 force constants of an adsorbate by finite differences in our DFT code, 2 runs (83 atoms): 359 to 448 s each on 16 vCPUs (AMD EPYC)."]}